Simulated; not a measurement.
{"formula": "V2AtCl5", "space_group": "Pm", "property": "band gap", "method": {"name": "HSE06, without phonons or spin–orbit coupling", "program": "dft", "known_error": "In our tests on 44 magnetic insulators of 3d metals, HSE06 missed the measured gap, mostly an edge of absorption, by 0.7 eV on average, and was usually too wide."}, "notes": ["Whether the gap is direct is judged in the zone of the magnetic cell, which is twice as large as the crystal's primitive cell and folds its bands.", "HSE06 can hold up moments and open a false gap in a compound that is really a metal, as many with one d electron or a mixed valence are.", "HSE06 with spin–orbit coupling isn't set up here for magnets.", "Spin–orbit coupling, which is left out, may change this gap.", "The remaining notes are on the crystal's structure and ground state.", "The crystal's structure is within 0.1 Å of space group Amm2.", "Nearly all the compounds of At from which the hull is built are copies of like elements' compounds, so a missing competing phase is likelier than usual.", "Spin–orbit coupling, left out unless a result names it, is strong in At. In our r²SCAN tests it raised four astatides' formation energies by 0.2 eV per At atom, lowered KAtF₄'s by as much, and narrowed the astatides' gaps by up to 0.9 eV.", "The ground state's two gaps alone don't show whether spin–orbit coupling has inverted the bands.", "r²SCAN+U+rVV10 can choose the wrong magnetic order, or give one to a crystal that really has none.", "With a U, an order of the d orbitals can distort a crystal far more than it really does."], "structure": {"cell": {"a": 6.335, "b": 6.024, "c": 6.343, "beta": 116.37}, "sites": [["V", "2c", 0, 0.2538, 0], ["At", "1a", 0.3554, 0, 0.3503], ["Cl", "1a", 0.0187, 0, 0.7167], ["Cl", "1a", 0.7138, 0, 0.0083], ["Cl", "1b", 0.2832, 0.5, 0.9783], ["Cl", "1b", 0.7135, 0.5, 0.7172], ["Cl", "1b", 0.9784, 0.5, 0.2865]], "relaxed_in": "r²SCAN+U+rVV10 (U = 1 eV on V)", "starting_structure": "a guess, made by putting other elements into another crystal's structure, with its cell estimated from like compounds, by learned potentials and a fit to DFT's volumes"}, "values": {"band_gap_eV": 2.04, "gap_type": "indirect, but nearly direct", "least_direct_gap_eV": 2.06, "band_gap_with_spin_orbit_eV": null, "sizes_of_the_largest_moments_within_atomic_spheres_μB": {"V": 1.73}}, "ground_state": {"method": "r²SCAN+U+rVV10", "program": "dft", "energy_above_hull_meV_per_atom": 109, "band_gap_eV": 1.08, "band_gap_with_spin_orbit_eV": 0.7, "magnetic_order": "antiferromagnetic"}, "notes_on_the_results": {"notes": ["The remaining notes are on the crystal's structure and ground state.", "The crystal's relaxation began in space group Amm2 with 8 atoms in the primitive cell, and didn't keep that symmetry."]}, "run_times": {"this_property": ["HSE06 single point with band energies (16 atoms, 18 k-points, bands at 8 k-points, spin-polarised): 2.8 min on 16 vCPUs (Intel Xeon)."]}}